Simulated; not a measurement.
{"formula": "Mg(OH)2", "space_group": "P-3m1", "property": "relaxed structure and ground state", "method": {"name": "HSEsol", "program": "dft", "in_general": "The crystal is relaxed with density functional theory in a plane-wave PAW code, using HSEsol, a hybrid of PBEsol with a quarter of exact exchange at short range, with spin. DFT starts from a learned potential's guess (PET-MAD or PET-OMat) where that lies near the starting structure, and from the starting structure too where the guess goes far. A few collinear magnetic orders are tried wherever a moment survives, and the relaxation keeps the starting symmetry unless such an order lowers it. All this is at 0 K, for perfectly ordered crystals, without zero-point energy, spin–orbit coupling, a Hubbard U or long-range dispersion forces. Here r²SCAN relaxes each crystal first and searches its magnetic orders. HSEsol then relaxes it again on a coarser k-mesh, and its energy is corrected to the usual mesh by the change that r²SCAN shows between the two. In HSE06, where we tested it, that leaves an error of about 2 meV per atom in an insulator, and up to 20 in a metal. Where both functionals give a crystal no moments and a gap of over 0.15 eV, and r²SCAN shows that the coarser mesh displaces its structure, that is corrected in the same way.", "caveats": ["HSEsol keeps HSE06's screening length, which HSE06's authors chose partly by its agreement with 13 solids' measured band gaps, and this crystal may have been among them."]}, "structure": {"cell": {"a": 3.122, "c": 4.599}, "sites": [["Mg", "1a", 0, 0, 0], ["O", "2d", "1/3", "2/3", 0.2247], ["H", "2d", "1/3", "2/3", 0.4334]], "relaxed_in": "HSEsol", "starting_structure": "a measured one from the Crystallography Open Database", "before_relaxation": {"space_group": "P-3m1", "cell": {"a": 3.142, "c": 4.766}, "sites": [["Mg", "1a", 0, 0, 0], ["O", "2d", "1/3", "2/3", 0.2216], ["H", "2d", "1/3", "2/3", 0.4303]]}}, "values": {"volume_Å3_per_atom": 7.76, "density_g_per_cm3": 2.49, "formation_energy_eV_per_atom": -1.861, "band_gap_eV": 6.35, "least_direct_gap_eV": 6.35, "magnetic_order": "none"}, "measured": ["Measured at an unlisted temperature: a = 3.142 Å and c = 4.766 Å (Neues Jahrbuch für Mineralogie. Monatshefte, page 137, 1967; COD 1000054). The relaxed volume is 4.7% smaller. In the measured cell, the relaxed fractional coordinates put every atom within 0.02 Å of its measured place."], "notes_on_the_results": {"notes": ["Relaxed Mg(OH)₂: space group P-3m1, 5 atoms in the primitive cell, 7.76 Å³ per atom, 2.49 g/cm³", "Neighbours: Mg has 6 O at 2.08 Å [MgO₆ octahedron, angles 83 to 97°]. O has 1 H at 0.96 Å and 3 Mg at 2.08 Å. H has 1 O at 0.96 Å, and faces 3 O at 2.39 Å (O–H···O 131°). The shortest Mg–Mg distance is 3.12 Å.", "The strongest bonds, judged by their lengths, form layers, and the shortest contact between those is H–H at 1.90 Å. Between atoms other than H it is O–O at 3.11 Å.", "Formation energy: −1.861 eV per atom, from hcp Mg (space group P6_3/mmc), O₂ molecules and H₂ molecules.", "Magnetism: no moments.", "r²SCAN had relaxed the crystal to 8.01 Å³ per atom.", "Band gap (HSEsol): 6.35 eV, direct, at Γ. On this structure r²SCAN's gap is 5.37 eV, and direct."]}, "run_times": {"this_calculation": ["r²SCAN single point, 3 runs (5 atoms): from 1 s (100 k-points) to 4 s (245 k-points, spin-polarised) on 4 vCPUs (Intel Xeon), summing to 7 s.", "r²SCAN relaxation, 2 runs (5 atoms): 3 s (1,176 k-points, 2 steps) and 18 s (245 k-points, 10 steps) on 4 vCPUs (Intel Xeon).", "HSEsol relaxation (5 atoms, 100 k-points, 5 steps): 12 s on 16 vCPUs (Intel Xeon).", "r²SCAN single point with band energies, 2 runs (5 atoms, 288 k-points): 2 s (bands at 192 k-points) and 2 s (bands at 4 k-points) on 4 vCPUs (Intel Xeon).", "HSEsol single point (5 atoms, 144 k-points): 3 s on 16 vCPUs (Intel Xeon).", "Together these used 6.1 vCPU-minutes."]}}